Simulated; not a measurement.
{"formula": "SrMnCl6", "space_group": "C2/c", "property": "band gap", "method": {"name": "HSE06, without phonons or spin–orbit coupling", "program": "dft", "known_error": "In our tests on 44 magnetic insulators of 3d metals, HSE06 missed the measured gap, mostly an edge of absorption, by 0.7 eV on average, and was usually too wide."}, "notes": ["The least direct gap is taken within one spin.", "Coordinates of k are in the reciprocal axes of the conventional cell.", "The remaining notes are on the crystal's structure and ground state.", "r²SCAN+U+rVV10 can choose the wrong magnetic order, or give one to a crystal that really has none."], "values": {"band_gap_eV": 1.89, "gap_type": "indirect", "valence_top_at": "Γ", "conduction_bottom_at": "zone-boundary point k = (1, 0, 0)", "least_direct_gap_eV": 1.94, "least_direct_gap_at": "Γ", "sizes_of_the_largest_moments_within_atomic_spheres_μB": {"Mn": 3.16}}, "structure": {"cell": {"a": 9.319, "b": 8.302, "c": 10.053, "beta": 92.13}, "sites": [["Sr", "4e", 0, 0.5297, 0.25], ["Mn", "4c", 0.25, 0.25, 0], ["Cl", "8f", 0.0238, 0.1839, 0.9272], ["Cl", "8f", 0.1874, 0.2224, 0.2176], ["Cl", "8f", 0.1872, 0.4829, 0.5015]], "relaxed_in": "r²SCAN+U+rVV10 (U = 1.7 eV on Mn)", "starting_structure": "a guess, made by putting other elements into another crystal's structure, and relaxing or resizing it with learned potentials"}, "ground_state": {"method": "r²SCAN+U+rVV10", "program": "dft", "energy_above_hull_meV_per_atom": 11, "band_gap_eV": 1.03, "magnetic_order": "ferromagnetic"}, "notes_on_the_results": {"notes": ["Both edges belong to the majority spin."]}, "run_times": {"this_property": ["HSE06 single point with band energies (16 atoms, 18 k-points, bands at 7 k-points, spin-polarised): 23 s on 16 vCPUs (AMD EPYC)."]}}